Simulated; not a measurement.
{"formula": "Hf10CrSb5", "space_group": "I422", "property": "relaxed structure and formation energy", "method": {"name": "r²SCAN", "program": "dft", "known_error": "On magnetic metals in our tests, it missed measured formation enthalpies by 0.08 eV per atom and volumes by 2% on average. Its competing phases and elements may have used any of our builds. Put on one zero, their energies agreed within 0.13 meV per atom in nine of ten, but about one magnetic run in fifty ended in another state."}, "notes": ["A learned potential took the relaxation's first steps, and DFT finished it. No distortion of lower symmetry was looked for, except any that an order of spins or orbitals brings, so the crystal may be unstable against one.", "The values with spin–orbit coupling rest on a further run, with no atom moved and the spins started along c. All the others leave it out.", "The hull is built from a list of measured and predicted phases of these elements, in the same method. Most of those were relaxed by a learned potential and then loosely by DFT, which in a few left the potential's cell as it was.", "In our tests the cohesive energies of 22 transition metals missed by 0.4 eV per atom on average, and a compound carries its elements' errors in proportion.", "The states at the Fermi level are averaged over about 0.1 eV.", "A label such as Hf1 counts that element's sites, in the structure's order.", "Our list of phases has no other structure of this formula, so none was compared.", "r²SCAN puts the magnetic metals Cr, Fe and Co too low in energy beside many of their compounds, so one that has been made can seem unstable, most of all where that element is among its competing phases. In our tests, the formation energies of CoSb, Co₂P, Zr₂Co, HfCo₂, FeGe, FeSi and Cr₃Si lay about 0.1 to 0.2 eV per atom above measured ones, but those of Pt's alloys with Cr or Fe (CrPt₃, FePt, FePt₃ and Fe₃Pt) lay about as far below.", "r²SCAN can give a metal moments that are too large, or that the real one lacks, and can choose the wrong order."], "structure": {"cell": {"a": 11.003, "c": 5.571}, "sites": [["Hf", "4c", 0, 0.5, 0], ["Hf", "16k", 0.0761, 0.2179, 0.2396], ["Cr", "2a", 0, 0, 0], ["Sb", "2b", 0, 0, 0.5], ["Sb", "8j", 0.1638, 0.6638, 0.25]], "relaxed_in": "r²SCAN", "before_relaxation": {"source": "a calculated one, made by putting other elements into a structure from the Materials Project or the Crystallography Open Database and relaxing it with the learned potential PET-OMat", "space_group": "I422", "cell": {"a": 11.03, "c": 5.569}, "sites": [["Hf", "4c", 0, 0.5, 0], ["Hf", "16k", 0.0754, 0.2151, 0.2369], ["Cr", "2a", 0, 0, 0], ["Sb", "2b", 0, 0, 0.5], ["Sb", "8j", 0.1638, 0.6638, 0.25]]}}, "values": {"formation_energy_eV_per_atom": -0.486, "energy_above_hull_meV_per_atom": 5, "cohesive_energy_eV_per_atom": 5.48, "band_gap_eV": 0.0, "states_at_fermi_level_per_eV_per_atom": 0.68, "unenhanced_sommerfeld_coefficient_mJ_per_K2_per_mol_of_atoms": 1.59, "density_g_per_cm3": 12.04, "volume_Å3_per_atom": 21.08, "magnetic_order": "antiferromagnetic", "kind_of_order_is_decided_in_this_method": true, "net_moment_μB_per_formula_unit": 0.0, "formation_energy_with_spin_orbit_eV_per_atom": -0.489, "band_gap_with_spin_orbit_eV": 0.0, "states_at_fermi_level_with_spin_orbit_per_eV_per_atom": 0.67, "dimensions_of_bonding": 3, "is_polar": false, "nearest_neighbours_Å": {"Cr–Sb": 2.79, "Hf–Hf": 2.79, "Hf–Cr": 2.87, "Hf–Sb": 2.9}, "neighbours": {"Hf1": "10 Hf (2 at 2.79, 4 at 3.48 and 4 at 3.53 Å) and 4 Sb at 2.90 Å", "Hf2": "1 Cr at 2.87 Å, 5 Sb at 2.92 to 3.27 Å and 9 Hf at 3.15 to 3.65 Å", "Cr": "2 Sb at 2.79 Å and 8 Hf at 2.87 Å", "Sb1": "2 Cr at 2.79 Å and 8 Hf at 2.92 Å", "Sb2": "10 Hf at 2.90 to 3.27 Å"}, "shortest_distances_of_other_pairs_Å": {"Sb–Sb": 3.87}, "lowest_mixture_of_other_formulas": [{"formula": "Hf2Sb", "space_group": "Pnnm", "share_of_atoms": 0.938, "formation_energy_eV_per_atom": -0.524, "structure_is_by_analogy": true}, {"formula": "Cr", "share_of_atoms": 0.062}], "energy_above_that_mixture_meV_per_atom": 5}, "notes_on_the_results": {"notes": ["The formation energy is relative to hcp Hf, antiferromagnetic bcc Cr and rhombohedral Sb."]}, "run_times": {"relaxation_and_ground_state": ["r²SCAN single point, 2 runs (16 atoms): 51 s (32 k-points, spin-polarised) and 59 s (160 k-points, light settings) on 4 vCPUs (Intel Xeon).", "r²SCAN single point, 7 runs (spin-polarised): from 40 s (16 atoms, 160 k-points, light settings) to 4.0 min (32 atoms, 96 k-points, light settings) on 16 vCPUs (Intel Xeon), summing to 16 min.", "r²SCAN relaxation, 2 runs (spin-polarised): 2.1 min (16 atoms, 160 k-points, 5 steps) and 2.3 min (32 atoms, 72 k-points, 4 steps) on 16 vCPUs (Intel Xeon).", "r²SCAN single point with band energies (32 atoms, 160 k-points, bands at 60 k-points, spin-polarised): 4.9 min on 16 vCPUs (Intel Xeon).", "r²SCAN single point with density of states (32 atoms, 32 k-points, 256-point k-mesh for the density of states, spin-polarised): 1.9 min on 16 vCPUs (Intel Xeon).", "r²SCAN+SOC single point with density of states (32 atoms, 32 k-points, 256-point k-mesh for the density of states): 4.0 min on 16 vCPUs (AMD EPYC).", "Together these used 8.5 vCPU-hours."]}}